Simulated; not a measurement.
{"formula": "Li3V5O10", "space_group": "P-1", "property": "band gap", "method": {"name": "HSE06, without phonons or spin–orbit coupling", "program": "dft", "known_error": "In our tests on seven magnetic oxides of Ti or V, HSE06's gap was 0.9 to 2.2 eV wider than the measured one."}, "notes": ["Whether the gap is direct is judged in the zone of the magnetic cell, which is twice as large as the crystal's primitive cell and folds its bands.", "HSE06 can hold up moments and open a false gap in a compound that is really a metal, as many with one d electron or a mixed valence are.", "The remaining notes are on the crystal's structure and ground state.", "r²SCAN+U can choose the wrong magnetic order, or give one to a crystal that really has none."], "values": {"band_gap_eV": 2.35, "gap_type": "indirect", "least_direct_gap_eV": 2.4, "sizes_of_the_largest_moments_within_atomic_spheres_μB": {"V": 1.5}}, "structure": {"cell": {"a": 5.047, "b": 5.075, "c": 7.776, "alpha": 74.41, "beta": 73.25, "gamma": 76.88}, "sites": [["Li", "1a", 0, 0, 0], ["Li", "2i", 0.4746, 0.6912, 0.1135], ["V", "1h", 0.5, 0.5, 0.5], ["V", "2i", 0.0219, 0.3796, 0.1865], ["V", "2i", 0.0427, 0.194, 0.5964], ["O", "2i", 0.1884, 0.0419, 0.172], ["O", "2i", 0.2115, 0.6073, 0.9809], ["O", "2i", 0.2188, 0.8251, 0.5555], ["O", "2i", 0.2259, 0.4584, 0.3559], ["O", "2i", 0.2598, 0.3003, 0.7291]], "relaxed_in": "r²SCAN+U (U = 1 eV on V)", "starting_structure": "a calculated one from the Materials Project"}, "ground_state": {"method": "r²SCAN+U", "program": "dft", "energy_above_hull_meV_per_atom": 57, "band_gap_eV": 1.02, "magnetic_order": "antiferromagnetic"}, "run_times": {"this_property": ["HSE06 single point with band energies (36 atoms, 24 k-points, bands at 5 k-points, spin-polarised): 2.9 min on 16 vCPUs (AMD EPYC)."]}}